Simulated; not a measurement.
{"formula": "LaAg4Al", "space_group": "F-43m", "property": "electric field gradients and quadrupole couplings", "method": {"name": "r²SCAN", "program": "dft", "known_error": "In our tests on 74 crystals, 83 quadrupole couplings of various elements lay typically 10% from the measured ones, and within 25% four times in five, though small ones can be far off."}, "notes": ["The gradients are for atoms at rest. Vzz is the tensor's principal value of largest size.", "The remaining notes are on the crystal's structure and ground state.", "In an intermetallic compound, boride, carbide or silicide of a transition metal, the gap in r²SCAN can be too wide as well as too narrow."], "caution": "The crystal's structure or ground state is in some doubt; see the notes after the results.", "values": {"sites": {"La": {"Vzz_1e21_V_per_m2": 0.0}, "Ag": {"Vzz_1e21_V_per_m2": -9.32, "asymmetry": 0.0, "Vzz_axis": "along ⟨111⟩"}, "Al": {"Vzz_1e21_V_per_m2": 0.0}}}, "structure": {"cell": {"a": 7.898}, "sites": [["La", "4a", 0, 0, 0], ["Ag", "16e", 0.6243, 0.6243, 0.6243], ["Al", "4c", 0.25, 0.25, 0.25]], "relaxed_in": "r²SCAN", "starting_structure": "a calculated one from the Alexandria database"}, "ground_state": {"method": "r²SCAN", "program": "dft", "energy_above_hull_meV_per_atom": 100, "magnetic_order": "none"}, "notes_on_the_results": {"notes": ["Among the atoms of Ag, Vzz lies along 4 different directions.", "By Löwdin's projections, Ag's d orbitals hold 9.80 electrons, and dxy + dx²−y² − (dxz + dyz)/2 − dz² is −0.02, with z along the axis of Vzz. These counts move charge from anions to cations, so they compare only between sites with like neighbours, and to about 0.03 electron. A positive imbalance makes Vzz more positive, but uneven p orbitals, which aren't counted, often outweigh it.", "The remaining notes are on the crystal's structure and ground state.", "Another structure of this formula, one built by analogy with a form of LaCu₄Al, in space group Cmmm, lies 92 meV per atom below the crystal."]}, "run_times": {"this_property": ["r²SCAN single point with electric field gradients (6 atoms, 7×7×7 k-mesh): 11 s on 4 vCPUs (Intel Xeon).", "r²SCAN single point (6 atoms, 7×7×7 k-mesh): 12 s on 4 vCPUs (Intel Xeon).", "Together these used 92 vCPU-seconds."]}}